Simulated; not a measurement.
{"formula": "Zn5Ge", "space_group": "Cmmm", "property": "plasma frequency and Fermi velocity", "method": {"name": "r²SCAN", "program": "The DFT code and BoltzTraP2 26.3.1", "known_error": "In our tests on 28 metals, its plasma frequencies missed the measured ones by 13% in the median and were mostly too high, most of all in the magnets Fe and FeSn, at 1.7 and 2.6 times the measured."}, "notes": ["BoltzTraP2 interpolated the bands from 2448 irreducible k-points. The sums over the Fermi surface are at 300 K, without spin–orbit coupling. The plasma frequency is Drude's, unscreened. All electrons are taken to have one mean free path λ, which isn't calculated. Correlations that make electrons heavier are left out."], "values": {"plasma_frequency_eV": 9.75, "rms_fermi_velocity_1e5_m_per_s": 13.9, "resistivity_times_mean_free_path_1e-16_ohm_m2": 7.44, "lowest_plasma_frequency_eV": 9.54, "highest_plasma_frequency_eV": 9.9, "resistivity_times_mean_free_path_along_best_axis_1e-16_ohm_m2": 7.18, "resistivity_times_mean_free_path_along_worst_axis_1e-16_ohm_m2": 7.93}, "structure": {"cell": {"a": 3.918, "b": 11.859, "c": 3.916}, "sites": [["Zn", "2a", 0, 0, 0], ["Zn", "4i", 0, 0.3285, 0], ["Zn", "4j", 0, 0.1714, 0.5], ["Ge", "2c", 0.5, 0, 0.5]], "relaxed_in": "r²SCAN", "starting_structure": "a calculated one from the Alexandria database"}, "ground_state": {"method": "r²SCAN", "program": "dft", "energy_above_hull_meV_per_atom": 130, "magnetic_order": "none"}, "notes_on_the_results": {"notes": ["The plasma frequency is 9.90 eV along c, 9.80 along a and 9.54 along b, with a root mean square of 9.75. On their own k-mesh, these sums have 0.29 states per eV and atom at the Fermi level.", "The resistivity times λ is 7.18 × 10⁻¹⁶ Ω m² along c, 7.26 along a and 7.93 along b, with a harmonic mean of 7.44."]}, "run_times": {"this_property": ["r²SCAN single point with band energies, 4 runs (6 atoms, 480 k-points): from 8 s (bands at 149 k-points) to 39 s (bands at 320 k-points) on 4 vCPUs, summing to 76 s.", "r²SCAN single point with band energies, 5 runs (6 atoms, 480 k-points): from 8 s (bands at 375 k-points) to 17 s (bands at 961 k-points) on 16 vCPUs, summing to 50 s.", "BoltzTraP2, band interpolation and Boltzmann transport, 4 runs (6 atoms, 6 bands): from 8 s (149 irreducible k-points) to 46 s (2,448 irreducible k-points) on 4 vCPUs (AMD EPYC), summing to 77 s.", "Together these used 24 vCPU-minutes."]}}